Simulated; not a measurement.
{"material": "Al(111) on MoSi₂(001) (molybdenum disilicide structure)", "family": "metal films on silicides and a germanide", "design": {"metal": "Al(111)", "substrate": "MoSi2(001)"}, "interface": "Al(111) on MoSi₂(001) (molybdenum disilicide structure)", "metal_structure": "fcc", "model": "A clean film on a clean face, at 0 K. It is strained to a common cell with at least six of its atoms to a layer, and never to a smaller one or a multiple of that, even where the two lattices match, so it usually meets the face at many different sites. The work of adhesion is the work to part them, or twice the metal's surface energy if that is less. The contact angle follows from it by the Young–Dupré equation.", "method": "r²SCAN+rVV10 with PAW at 450 eV, in the DFT code. The learned potential PET-MAD searched for the face's reconstruction and the film's placing, and DFT relaxed the lowest that it found, with the ceramic's lower half held and the film's outer layers rigid. There is no dipole correction. Each material's crystal and surface energy, and an insulator's band edges, were calculated once beforehand, and aren't among this design's timed runs.", "check_against_measurements": {"summary": "No measurement of wetting was found for these crystals, so the values are unchecked. On insulating oxides and halides, the same method's changes were 0.73 J/m² off, against 0.84 for predicting none.", "properties": {}}, "work_of_adhesion_J_per_m2": 2.06, "work_to_part_J_per_m2": 2.37, "work_to_part_before_sides_relax_J_per_m2": 2.5, "work_to_part_by_PET_MAD_J_per_m2": 1.65, "given_back_as_sides_relax_J_per_m2": {"film": 0.11, "ceramic": 0.03}, "contact_angle_degrees": 0, "metal_surface_energy_J_per_m2": 1.03, "ceramic_surface_energy_mean_of_both_faces_J_per_m2": 2.74, "first_layer_above_highest_ceramic_atom_angstrom": 2.12, "first_layer_to_nearest_ceramic_atom": {"Al–Si": {"least_angstrom": 2.46, "mean_angstrom": 2.55, "film_atoms": 12, "film_atoms_near_the_least": 12, "near_means_within_angstrom": 0.35}, "Al–Mo": {"least_angstrom": 2.99, "mean_angstrom": 3.61, "film_atoms": 12, "film_atoms_near_the_least": 3, "near_means_within_angstrom": 0.35}}, "in_the_top_angstrom_of_a_cell_of_the_bare_face": "1 Si", "area_angstrom2": 81.8, "film_principal_strains": [0.0417, -0.051], "angle_as_laid_between_film_shortest_in_plane_bond_and_face_shortest_repeat_degrees": 5.7, "k_mesh": [4, 2, 1], "crystals": ["MoSi₂ is indexed in I4/mmm, with a = 3.197 Å, c = 7.811 Å, as DFT relaxed it. It started from the Crystallography Open Database's entry 1010282, which PET-MAD relaxed first."], "structure_relaxed_by_PET_MAD": {"cell_angstrom": [[3.197, 6.393, 0.0], [-9.59, 6.393, 0.0], [0.0, 0.0, 30.423]], "elements": ["Si", "Si", "Si", "Si", "Si", "Si", "Si", "Si", "Mo", "Mo", "Mo", "Mo", "Mo", "Mo", "Mo", "Mo", "Si", "Si", "Si", "Si", "Si", "Si", "Si", "Si", "Si", "Si", "Si", "Si", "Si", "Si", "Si", "Si", "Mo", "Mo", "Mo", "Mo", "Mo", "Mo", "Mo", "Mo", "Si", "Si", "Si", "Si", "Si", "Si", "Si", "Si", "Si", "Si", "Si", "Si", "Si", "Si", "Si", "Si", "Mo", "Mo", "Mo", "Mo", "Mo", "Mo", "Mo", "Mo", "Si", "Si", "Si", "Si", "Si", "Si", "Si", "Si", "Al", "Al", "Al", "Al", "Al", "Al", "Al", "Al", "Al", "Al", "Al", "Al", "Al", "Al", "Al", "Al", "Al", "Al", "Al", "Al", "Al", "Al", "Al", "Al", "Al", "Al", "Al", "Al", "Al", "Al", "Al", "Al", "Al", "Al", "Al", "Al", "Al", "Al", "Al", "Al", "Al", "Al", "Al", "Al", "Al", "Al", "Al", "Al"], "positions_angstrom": [[-4.795, 7.992, 5.5], [-4.795, 11.189, 5.5], [-1.598, 4.795, 5.5], [-1.598, 7.992, 5.5], [-4.795, 4.795, 5.5], [-7.992, 7.992, 5.5], [1.598, 4.795, 5.5], [-1.598, 1.599, 5.5], [-6.393, 6.394, 6.724], [-6.393, 9.59, 6.724], [-3.197, 3.197, 6.724], [-3.197, 6.394, 6.724], [-3.197, 9.59, 6.724], [0.0, 0.0, 6.724], [0.0, 3.197, 6.724], [0.0, 6.394, 6.724], [-4.795, 7.992, 8.0], [-4.795, 11.189, 8.0], [-1.598, 4.795, 8.0], [-1.598, 7.992, 8.0], [-4.795, 4.795, 8.0], [-7.992, 7.992, 8.0], [1.599, 4.795, 8.0], [-1.598, 1.599, 8.0], [-6.393, 6.394, 9.302], [-6.393, 9.59, 9.302], [-3.196, 3.197, 9.302], [-3.196, 6.394, 9.302], [-3.196, 9.59, 9.302], [0.0, 0.0, 9.302], [0.0, 3.197, 9.302], [0.0, 6.394, 9.302], [-4.795, 7.992, 10.603], [-4.795, 11.189, 10.603], [-1.598, 4.795, 10.603], [-1.598, 7.992, 10.603], [-4.795, 4.795, 10.603], [-7.992, 7.992, 10.603], [1.598, 4.795, 10.603], [-1.598, 1.598, 10.603], [-6.396, 6.391, 11.894], [-6.396, 9.59, 11.891], [-3.195, 3.199, 11.891], [-3.197, 6.394, 11.884], [-3.197, 9.592, 11.885], [-9.59, 6.394, 11.892], [0.001, 3.197, 11.889], [0.003, 6.395, 11.886], [-4.795, 7.991, 13.195], [-4.795, 11.185, 13.201], [-1.597, 4.797, 13.191], [-1.597, 7.992, 13.19], [-4.794, 4.795, 13.202], [-7.994, 7.989, 13.199], [1.598, 4.795, 13.191], [-1.594, 1.6, 13.192], [-6.396, 6.374, 14.481], [-6.401, 9.586, 14.46], [-3.195, 3.212, 14.468], [-3.198, 6.402, 14.504], [-3.191, 9.578, 14.507], [-9.591, 6.391, 14.459], [0.001, 3.199, 14.451], [0.002, 6.402, 14.442], [-4.788, 7.995, 15.74], [-4.764, 11.18, 15.76], [-1.618, 4.796, 15.744], [-1.589, 7.991, 15.739], [-4.78, 4.795, 15.766], [-8.0, 8.0, 15.756], [1.58, 4.804, 15.742], [-1.608, 1.575, 15.746], [-3.186, 9.321, 17.49], [-0.091, 12.928, 17.443], [-0.442, 10.278, 17.914], [-5.597, 10.828, 18.104], [-2.634, 14.577, 18.037], [-2.934, 11.961, 17.867], [-7.955, 12.444, 18.003], [-5.022, 16.139, 17.925], [-5.32, 13.483, 18.078], [-10.342, 14.023, 18.088], [-7.409, 17.759, 18.158], [-7.676, 15.106, 18.123], [-2.184, 10.431, 20.157], [-2.484, 7.787, 20.198], [0.459, 11.539, 20.282], [-4.544, 12.042, 20.327], [-4.798, 9.367, 20.296], [-1.876, 13.09, 20.228], [-6.978, 13.661, 20.346], [-7.263, 10.996, 20.309], [-4.311, 14.725, 20.325], [-9.385, 15.273, 20.332], [-9.626, 12.606, 20.365], [-6.681, 16.328, 20.366], [-1.144, 11.705, 22.619], [-1.41, 9.041, 22.619], [-1.677, 6.377, 22.619], [-3.541, 13.304, 22.619], [-3.808, 10.64, 22.619], [-4.074, 7.976, 22.619], [-5.939, 14.902, 22.619], [-6.205, 12.238, 22.619], [-6.472, 9.574, 22.619], [-8.336, 16.5, 22.619], [-8.603, 13.836, 22.619], [-8.869, 11.172, 22.619], [-3.097, 9.219, 24.923], [-0.167, 12.948, 24.923], [-0.433, 10.284, 24.923], [-5.495, 10.817, 24.923], [-2.565, 14.547, 24.923], [-2.831, 11.883, 24.923], [-7.892, 12.416, 24.923], [-4.962, 16.145, 24.923], [-5.228, 13.481, 24.923], [-10.29, 14.014, 24.923], [-7.36, 17.744, 24.923], [-7.626, 15.08, 24.923]]}, "structure_relaxed_by_DFT": {"cell_angstrom": [[3.197, 6.393, 0.0], [-9.59, 6.393, 0.0], [0.0, 0.0, 30.423]], "elements": ["Si", "Si", "Si", "Si", "Si", "Si", "Si", "Si", "Mo", "Mo", "Mo", "Mo", "Mo", "Mo", "Mo", "Mo", "Si", "Si", "Si", "Si", "Si", "Si", "Si", "Si", "Si", "Si", "Si", "Si", "Si", "Si", "Si", "Si", "Mo", "Mo", "Mo", "Mo", "Mo", "Mo", "Mo", "Mo", "Si", "Si", "Si", "Si", "Si", "Si", "Si", "Si", "Si", "Si", "Si", "Si", "Si", "Si", "Si", "Si", "Mo", "Mo", "Mo", "Mo", "Mo", "Mo", "Mo", "Mo", "Si", "Si", "Si", "Si", "Si", "Si", "Si", "Si", "Al", "Al", "Al", "Al", "Al", "Al", "Al", "Al", "Al", "Al", "Al", "Al", "Al", "Al", "Al", "Al", "Al", "Al", "Al", "Al", "Al", "Al", "Al", "Al", "Al", "Al", "Al", "Al", "Al", "Al", "Al", "Al", "Al", "Al", "Al", "Al", "Al", "Al", "Al", "Al", "Al", "Al", "Al", "Al", "Al", "Al", "Al", "Al"], "positions_angstrom": [[-4.795, 7.992, 5.5], [-4.795, 11.189, 5.5], [-1.598, 4.795, 5.5], [-1.598, 7.992, 5.5], [-4.795, 4.795, 5.5], [-7.992, 7.992, 5.5], [1.598, 4.795, 5.5], [-1.598, 1.599, 5.5], [-6.393, 6.394, 6.724], [-6.393, 9.59, 6.724], [-3.197, 3.197, 6.724], [-3.197, 6.394, 6.724], [-3.197, 9.59, 6.724], [0.0, 0.0, 6.724], [0.0, 3.197, 6.724], [0.0, 6.394, 6.724], [-4.795, 7.992, 8.0], [-4.795, 11.189, 8.0], [-1.598, 4.795, 8.0], [-1.598, 7.992, 8.0], [-4.795, 4.795, 8.0], [-7.992, 7.992, 8.0], [1.599, 4.795, 8.0], [-1.598, 1.599, 8.0], [-6.393, 6.394, 9.302], [-6.393, 9.59, 9.302], [-3.196, 3.197, 9.302], [-3.196, 6.394, 9.302], [-3.196, 9.59, 9.302], [0.0, 0.0, 9.302], [0.0, 3.197, 9.302], [0.0, 6.394, 9.302], [-4.795, 7.992, 10.603], [-4.795, 11.189, 10.603], [-1.598, 4.795, 10.603], [-1.598, 7.992, 10.603], [-4.795, 4.795, 10.603], [-7.992, 7.992, 10.603], [1.598, 4.795, 10.603], [-1.598, 1.598, 10.603], [-6.396, 6.39, 11.908], [-6.394, 9.59, 11.909], [-3.195, 3.199, 11.905], [-3.197, 6.394, 11.9], [-3.197, 9.588, 11.902], [-9.589, 6.395, 11.907], [0.003, 3.196, 11.905], [0.004, 6.395, 11.904], [-4.797, 7.996, 13.217], [-4.794, 11.189, 13.222], [-1.598, 4.791, 13.212], [-1.595, 7.988, 13.213], [-4.793, 4.793, 13.22], [-7.989, 7.993, 13.219], [1.599, 4.795, 13.208], [-1.597, 1.6, 13.213], [-6.393, 6.376, 14.516], [-6.395, 9.585, 14.508], [-3.196, 3.21, 14.506], [-3.202, 6.398, 14.506], [-3.19, 9.575, 14.512], [-9.588, 6.393, 14.491], [0.005, 3.203, 14.483], [0.002, 6.404, 14.477], [-4.75, 7.991, 15.749], [-4.741, 11.179, 15.763], [-1.626, 4.801, 15.743], [-1.612, 7.986, 15.752], [-4.785, 4.799, 15.768], [-8.009, 7.992, 15.757], [1.572, 4.806, 15.722], [-1.606, 1.586, 15.747], [-3.17, 9.304, 17.548], [-0.121, 12.912, 17.496], [-0.371, 10.208, 17.774], [-5.628, 10.826, 18.059], [-2.688, 14.596, 17.97], [-2.978, 11.983, 17.782], [-7.983, 12.456, 17.922], [-5.072, 16.131, 17.85], [-5.367, 13.472, 18.031], [-10.34, 13.986, 18.041], [-7.419, 17.748, 18.125], [-7.661, 15.104, 18.094], [-2.175, 10.425, 20.106], [-2.491, 7.782, 20.189], [0.437, 11.528, 20.257], [-4.543, 12.065, 20.31], [-4.797, 9.384, 20.264], [-1.88, 13.092, 20.184], [-6.977, 13.663, 20.329], [-7.257, 11.006, 20.301], [-4.302, 14.742, 20.311], [-9.387, 15.262, 20.303], [-9.628, 12.597, 20.341], [-6.681, 16.33, 20.352], [-1.143, 11.713, 22.612], [-1.41, 9.049, 22.612], [-1.676, 6.385, 22.612], [-3.541, 13.312, 22.612], [-3.807, 10.648, 22.612], [-4.074, 7.984, 22.612], [-5.938, 14.91, 22.612], [-6.205, 12.246, 22.612], [-6.471, 9.582, 22.612], [-8.336, 16.508, 22.612], [-8.602, 13.844, 22.612], [-8.869, 11.18, 22.612], [-3.097, 9.227, 24.915], [-0.166, 12.956, 24.915], [-0.433, 10.292, 24.915], [-5.494, 10.825, 24.915], [-2.564, 14.555, 24.915], [-2.83, 11.891, 24.915], [-7.892, 12.424, 24.915], [-4.962, 16.153, 24.915], [-5.228, 13.489, 24.915], [-10.29, 14.022, 24.915], [-7.359, 17.752, 24.915], [-7.626, 15.088, 24.915]]}, "work_of_adhesion_is_capped": "The calculated work to part is larger than the metal's own work of cohesion, so the work of adhesion is the latter. The work to part is the interface's, and a margin of under about 0.1 J/m² doesn't settle which would break first.", "run_times": ["search of a film's placings with PET-MAD (120 atoms): 46 s on 16 vCPUs (Intel Xeon).", "r²SCAN+rVV10 relaxation of a slab, 5 runs (48 to 120 atoms): 37 to 269 s each on 16 vCPUs (AMD EPYC, Intel Xeon)."]}